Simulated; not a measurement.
{"formula": "Cs2CuCl4", "space_group": "Pnma", "property": "relaxed structure and ground state", "method": {"name": "PBE+D3", "program": "dft", "in_general": "The crystal is relaxed with density functional theory in a plane-wave PAW code, using PBE+D3, with spin. That is PBE, a GGA functional, with the D3(BJ) correction for dispersion forces. DFT starts from a learned potential's guess (PET-MAD or PET-OMat) where that lies near the starting structure, and from the starting structure too where the guess goes far. A few collinear magnetic orders are tried wherever a moment survives, and the relaxation keeps the starting symmetry unless such an order lowers it. All this is at 0 K, for perfectly ordered crystals, without zero-point energy, spin–orbit coupling or a Hubbard U."}, "values": {"volume_Å3_per_atom": 32.72, "density_g_per_cm3": 3.42, "formation_energy_eV_per_atom": -1.501, "band_gap_eV": 0.52, "least_direct_gap_eV": 0.52, "magnetic_order": "antiferromagnetic", "net_spin_moment_μB_per_formula_unit": 0.0, "largest_atomic_spin_moment_μB": 0.5}, "structure": {"cell": {"a": 9.814, "b": 7.602, "c": 12.28}, "sites": [["Cs", "4c", 0.0119, 0.25, 0.1709], ["Cs", "4c", 0.1346, 0.25, 0.6036], ["Cu", "4c", 0.2306, 0.25, 0.917], ["Cl", "4c", 0.0049, 0.25, 0.8765], ["Cl", "4c", 0.3495, 0.25, 0.0747], ["Cl", "8d", 0.2118, 0.0178, 0.358]], "relaxed_in": "PBE+D3", "starting_structure": "a measured one from the Crystallography Open Database", "before_relaxation": {"space_group": "Pnma", "cell": {"a": 9.76, "b": 7.609, "c": 12.397}, "sites": [["Cs", "4c", 0.0056, 0.25, 0.1748], ["Cs", "4c", 0.134, 0.25, 0.6032], ["Cu", "4c", 0.2305, 0.25, 0.9181], ["Cl", "4c", 0.0054, 0.25, 0.8812], ["Cl", "4c", 0.343, 0.25, 0.0751], ["Cl", "8d", 0.2063, 0.0112, 0.3556]]}}, "measured": ["Measured at an unlisted temperature: a = 9.760 Å, b = 7.609 Å and c = 12.397 Å (McGinnety, Journal of the American Chemical Society 94, 8406, 1972; COD 4124510). The relaxed volume is 0.5% smaller. In the measured cell, the relaxed fractional coordinates put every atom within 0.08 Å of its measured place."], "notes_on_the_results": {"notes": ["Relaxed Cs₂CuCl₄: space group Pnma, 28 atoms in the primitive cell, 32.72 Å³ per atom, 3.42 g/cm³", "Neighbours: Cs1 has 9 Cl at 3.45 to 3.85 Å and 1 Cu at 3.78 Å. Cs2 has 11 Cl at 3.55 to 4.02 Å and 2 Cu at 3.96 and 3.97 Å. Cu has 4 Cl (2 at 2.23, 1 at 2.26 and 1 at 2.27 Å) [CuCl₄, with angles of 98, 100, 131 and 134°]. Cl1 has 1 Cu at 2.27 Å and 5 Cs at 3.59 to 3.85 Å. Cl2 has 1 Cu at 2.26 Å and 5 Cs at 3.51 to 3.82 Å. Cl3 has 1 Cu at 2.23 Å and 5 Cs at 3.45 to 4.02 Å.", "DFT ends in this structure both from the starting structure and from a learned potential's guess.", "Formation energy: −1.501 eV per atom, from bcc Cs (space group Im-3m), fcc Cu (space group Fm-3m) and Cl₂ molecules.", "Magnetism: antiferromagnetic, with no net moment. Spins are opposed in half of the Cu–Cu pairs at 6.25 Å and in all at 6.40 Å. The spins form (210) layers 1.7 to 2.4 Å apart, two up and two down. The moments within atomic spheres, whose radii are about 0.4 of each atom's shortest bond and so grow with it, are Cu ±0.50, Cl1 ±0.08, Cl2 ±0.08, Cl3 ±0.08 μB. With these spins parallel, the net moment is 1.00 μB per formula unit, which counts the spin outside the spheres too.", "This is the lowest state found from ten collinear starts. On the structure relaxed from parallel spins, rougher runs with fewer k-points give the states these energies in meV per Cu, by the share of Cu–Cu pairs that are opposed: this order (half at 6.25 Å and all at 6.40 Å), −1.8; half at 6.25 Å and half at 6.40 Å, −1.7; half at 6.25 Å and none at 6.40 Å, −1.7; all at 6.25 Å and none at 6.40 Å, −0.9; parallel, 0. With the full k-points, and relaxed only where that promised a gain, this state lies 1.7 meV per Cu below parallel spins. Relaxing this order promised next to no gain, so its structure is the one to which the parallel start relaxed. The list leaves out further states, from −0.8 up.", "Band gap (PBE+D3): 0.52 eV, direct. That is in the zone of the magnetic cell, which is twice as large as the crystal's primitive cell and folds its bands."]}, "run_times": {"this_calculation": ["The learned potential PET-MAD, first guess at the structure, which DFT may not use (28 atoms): 10 s on 4 vCPUs (AMD EPYC).", "PBE+D3 single point, 7 runs (28 atoms): from 16 s (18 k-points, light settings) to 48 s (18 k-points, spin-polarised, light settings) on 4 vCPUs (AMD EPYC), summing to 4.2 min.", "PBE+D3 single point, 12 runs (spin-polarised): from 7 s (28 atoms, 18 k-points, light settings) to 97 s (56 atoms, 24 k-points) on 16 vCPUs, summing to 5.5 min.", "PBE+D3 relaxation, 2 runs (28 atoms, spin-polarised): 11 s (12 k-points, 4 steps) and 38 s (54 k-points, 7 steps) on 16 vCPUs (AMD EPYC).", "PBE+D3 single point with band energies, 2 runs (56 atoms, 24 k-points, spin-polarised): 75 s (bands at 21 k-points) and 6.5 min (bands at 59 k-points) on 16 vCPUs.", "s-dftd3, D3 dispersion energies at several volumes (28 atoms): 1 s on 4 vCPUs (AMD EPYC).", "Together these used 4.0 vCPU-hours."]}}